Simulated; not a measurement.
{"formula": "BaIn3Bi2", "space_group": "C2/m", "property": "plasma frequency and Fermi velocity", "method": {"name": "r²SCAN+rVV10", "program": "The DFT code and BoltzTraP2 26.3.1", "known_error": "In our tests on 28 metals, its plasma frequencies missed the measured ones by 13% in the median and were mostly too high, most of all in the magnets Fe and FeSn, at 1.7 and 2.6 times the measured."}, "notes": ["BoltzTraP2 interpolated the bands from 8798 irreducible k-points. The sums over the Fermi surface are at 300 K, without spin–orbit coupling. The plasma frequency is Drude's, unscreened. All electrons are taken to have one mean free path λ, which isn't calculated. Correlations that make electrons heavier are left out."], "values": {"plasma_frequency_eV": 3.17, "rms_fermi_velocity_1e5_m_per_s": 5.0, "resistivity_times_mean_free_path_1e-16_ohm_m2": 27.3, "lowest_plasma_frequency_eV": 2.31, "highest_plasma_frequency_eV": 3.59, "resistivity_times_mean_free_path_along_best_axis_1e-16_ohm_m2": 22.3, "resistivity_times_mean_free_path_along_worst_axis_1e-16_ohm_m2": 41.1}, "structure": {"cell": {"a": 18.57, "b": 4.609, "c": 10.177, "beta": 117.2}, "sites": [["Ba", "4i", 0.1233, 0, 0.2279], ["In", "4i", 0.0536, 0, 0.6962], ["In", "4i", 0.2852, 0, 0.1154], ["In", "4i", 0.4266, 0, 0.5386], ["Bi", "4i", 0.2026, 0, 0.6498], ["Bi", "4i", 0.443, 0, 0.0911]], "relaxed_in": "r²SCAN+rVV10", "starting_structure": "a calculated one from the Alexandria database"}, "ground_state": {"method": "r²SCAN+rVV10", "program": "dft", "energy_above_hull_meV_per_atom": 91, "magnetic_order": "none"}, "notes_on_the_results": {"notes": ["The plasma frequency is 3.59 eV at 11° from the normal to the ab plane, 3.45 along b and 2.31 at 11° from a, with a root mean square of 3.17. On their own k-mesh, these sums have 0.50 states per eV and atom at the Fermi level.", "The resistivity times λ is 22.3 × 10⁻¹⁶ Ω m² at 7° from the normal to the ab plane, 24.7 along b and 41.1 at 7° from a, with a harmonic mean of 27.3.", "The remaining notes are on the crystal's structure and ground state.", "Another structure of this formula, one from Alexandria in space group C2/m too but with its atoms arranged differently, lies 30 meV per atom below the crystal."]}, "run_times": {"this_property": ["r²SCAN+rVV10 single point with band energies, 15 runs (12 atoms, 120 k-points): from 23 s (bands at 320 k-points) to 4.7 min (bands at 2,200 k-points) on 16 vCPUs, summing to 22 min.", "BoltzTraP2, band interpolation and Boltzmann transport, 5 runs (12 atoms, 5 bands): from 2 s (58 irreducible k-points) to 44 s (2,974 irreducible k-points) on 4 vCPUs (AMD EPYC), summing to 58 s.", "BoltzTraP2, band interpolation and Boltzmann transport (12 atoms, 5 bands, 8,798 irreducible k-points): 3.2 min on 32 vCPUs (AMD EPYC).", "Together these used 7.5 vCPU-hours."]}}